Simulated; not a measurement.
{"formula": "Cs2TlPdF6", "space_group": "Fm-3m", "property": "band gap", "method": {"name": "HSE06, without phonons or spin–orbit coupling", "program": "dft", "known_error": "In our one test on a magnet of a 4d or 5d metal HSE06's gap was about 2 eV wider than the measured one, and in 44 magnetic insulators of 3d metals it missed by 0.7 eV on average."}, "notes": ["The least direct gap is taken within one spin.", "Spin–orbit coupling, which is left out, may narrow or close this gap.", "In our tests on 202 insulators with thallium, it took 0.15 eV off the gap in the median, and up to 1.0.", "HSE06 with spin–orbit coupling isn't set up here for magnets.", "The remaining notes are on the crystal's structure and ground state.", "Without a U, r²SCAN can turn an insulating oxide or halide with moments into a metal.", "r²SCAN can give a metal moments that are too large, or that the real one lacks, and can choose the wrong order."], "caution": "The crystal's structure or ground state is in some doubt; see the notes after the results.", "values": {"band_gap_eV": 0.72, "gap_type": "indirect", "valence_top_at": "W", "conduction_bottom_at": "L", "least_direct_gap_eV": 0.86, "least_direct_gap_at": "W", "band_gap_with_spin_orbit_eV": null, "sizes_of_the_largest_moments_within_atomic_spheres_μB": {"Pd": 0.63}}, "structure": {"cell": {"a": 9.236}, "sites": [["Cs", "8c", 0.25, 0.25, 0.25], ["Tl", "4a", 0, 0, 0], ["Pd", "4b", 0.5, 0.5, 0.5], ["F", "24e", 0.2778, 0, 0]], "relaxed_in": "r²SCAN", "starting_structure": "a calculated one from the Materials Project"}, "ground_state": {"method": "r²SCAN", "program": "dft", "energy_above_hull_meV_per_atom": 29, "band_gap_eV": 0.0, "band_gap_with_spin_orbit_eV": 0.0, "magnetic_order": "ferromagnetic"}, "notes_on_the_results": {"notes": ["Both edges belong to the majority spin.", "The structure was relaxed as a metal's, since r²SCAN leaves it no gap.", "The remaining notes are on the crystal's structure and ground state.", "A distortion to a lower symmetry strains the crystal by up to 1.4% and shifts atoms by up to 0.05 Å, which is averaged out in the structure that is given."]}, "run_times": {"this_property": ["HSE06 single point with band energies, 3 runs (10 atoms, 75 k-points, spin-polarised): from 16 s (bands at 9 k-points) to 27 s (bands at 3 k-points) on 16 vCPUs, summing to 62 s.", "PBEsol+U single point, 5 runs (10 atoms, 16 k-points, spin-polarised): 8 to 20 s each on 4 vCPUs (Intel Xeon), summing to 57 s.", "PBEsol+U search for the lowest filling of the orbitals (10 atoms, 16 k-points, spin-polarised, light settings): 7 s on 4 vCPUs (Intel Xeon).", "PBEsol+U single point (10 atoms, 16 k-points, spin-polarised): 12 s on 4 vCPUs (Intel Xeon).", "Together these used 22 vCPU-minutes."]}}